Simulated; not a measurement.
{"formula": "Ti2Se3", "space_group": "R-3", "property": "electron–phonon coupling and superconductivity", "method": {"name": "An attempt at harmonic phonons and their coupling to the electrons by linear response in r²SCAN, without spin–orbit coupling, and then at the isotropic Eliashberg equations, with an assumed μ* of 0.13, the conventional value (arXiv:cond-mat/9604124), which we take at the phonons' root mean square energy", "program": "dft", "known_error": "In our tests on 39 superconductors it gave 0.3 to 5.5 times the measured transition temperature, and typically 1.3 times, on 20 its λ was typically 1.5 times the value inferred from experiment, and a few metals that hardly superconduct, or don't, got transitions of up to 12 K."}, "notes": ["Spin fluctuations are left out, and if they are strong here they would lower the transition, or remove it.", "The remaining notes are on the crystal's structure and ground state.", "Without a U, r²SCAN can turn an insulating sulfide or selenide with moments into a metal, as r²SCAN did GaV₄S₈ in our tests, though most such metals had no gap in HSE06 either.", "r²SCAN can give a metal moments that are too large, or that the real one lacks, and can choose the wrong order."], "caution": "Some of these results are doubtful; see the notes after them.", "values": {"electron_phonon_coupling_lambda": null, "superconducting_temperature_K": null}, "structure": {"cell": {"a": 6.298, "c": 17.931}, "sites": [["Ti", "3a", 0, 0, 0], ["Ti", "3b", 0, 0, 0.5], ["Ti", "6c", 0, 0, 0.163], ["Se", "18f", 0.0007, 0.3375, 0.9181]], "relaxed_in": "r²SCAN", "starting_structure": "a calculated one from the Alexandria database"}, "ground_state": {"method": "r²SCAN", "program": "dft", "energy_above_hull_meV_per_atom": 3, "magnetic_order": "ferromagnetic", "kind_of_order_is_decided_in_this_method": false}, "notes_on_the_results": {"notes": ["No value is given. The ground state has moments, which a run in PBEsol didn't keep, and this calculation is of the crystal without them.", "The run's numbers follow all the same. They may be far off.", "The DFT code relaxed the crystal again in r²SCAN, where its volume is 1.0% smaller. Linear response gave its harmonic phonons and their coupling to the electrons, on a mesh that stands for a supercell 13 Å wide. The electrons' smearing of 0.4 eV, with which the phonons were calculated, can hide a weak charge-density wave. For the sums over the Fermi surface, the phonons and their coupling were interpolated onto a much denser mesh.", "Coupling: λ = 0.38, with 0.60 states per eV per atom at r²SCAN's Fermi level. The phonons that couple have a logarithmic mean of 16.8 meV and a root mean square of 19.7 meV, so λ⟨ω²⟩ = 146 meV². That product goes inversely as the mass of the atoms that move, so it weighs light atoms most, and compares the strength of scattering only between crystals of like masses. The highest phonon is 40.0 meV.", "Phonons under 15.8 meV give half of λ. By wavevector, the 43% of the zone that couples most strongly gives half. The three lowest of the 30 branches give 16%. By the atoms that move, Ti gives 0.14 and Se gives 0.23.", "Transition: the isotropic Eliashberg equations give 0.18 K with an assumed repulsion of μ* = 0.13 at the phonons' root mean square energy, 0.50 K with 0.10 and none down to 0.1 K with 0.16. McMillan's formula gives 0.21 K, and Allen and Dynes's 0.21 K.", "The anisotropic equations, which let the gap vary over the Fermi surface as it can in a clean crystal, and follow the density of states away from the Fermi level, give 0.20 K. At a quarter of that temperature, the middle 90% of the states at the Fermi level have gaps of 0.019 to 0.036 meV, a spread of 58% of their mean. With a transition under 1 K, that spread is unsure, and isn't among the values.", "The coupling makes the electrons 1 + λ = 1.38 times as heavy, and with that their heat capacity over the temperature is γ = 9.67 mJ/(mol K²) per formula unit. The bands alone give a plasma energy of E = 2.4 eV and a Fermi speed of v = 0.27 × 10⁶ m/s, in the mean over directions. Without defects, the London penetration depth is then ħc√(1 + λ)/E = 98 nm. Mitrović's fit gives a superconducting gap of Δ = 0.0281 meV for the isotropic transition, and so a coherence length of ħv/(πΔ(1 + λ)) = 1460 nm.", "With an eighth of the points on the mesh for the Fermi surface, λ comes out 1% lower, and the transition within 0.1 K. The full mesh's density of states is within 3% of the converged one. The phonons' own mesh wasn't refined.", "The remaining notes are on the crystal's structure and ground state.", "The magnetic order is undecided, since the lowest states are too close to rank with confidence."]}, "run_times": {"this_property": ["r²SCAN single point (10 atoms, 4×4×4 k-mesh): 8 s on 4 vCPUs (Intel Xeon).", "r²SCAN single point (10 atoms, 448 k-points): 9 s on 16 vCPUs (Intel Xeon).", "r²SCAN relaxation (10 atoms, 6×6×6 k-mesh, 5 steps): 15 s on 16 vCPUs (Intel Xeon).", "r²SCAN DFPT electron–phonon coupling with its ground state, Boltzmann resistivity and Eliashberg equations (10 atoms, 6×6×6 k-mesh, 2×2×2 q-mesh, 14×14×14 fine k- and q-mesh): 18 min on 60 vCPUs (Intel Xeon).", "Together these used 18 vCPU-hours."]}}